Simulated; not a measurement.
{"formula": "YPd2Sb", "space_group": "Fm-3m", "property": "core-level binding energy in X-ray photoemission", "of": {"line": "Y 3d5/2"}, "method": {"name": "HSE06 without the valence electrons' spin–orbit coupling, with a core electron lifted to the Fermi level on one atom in a supercell of 32 atoms, and the valence electrons relaxed (ΔSCF)", "program": "dft", "known_error": "In our tests without moments, this calculation in HSE06 put 15 measured lines of elements past Ti too low by 0.4 to 2.8 eV, so only differences between one element's crystals should be set against measurements."}, "notes": ["The energies are the calculation's own, with no measured line to set their scale. In the supercell, the DFT code's search for a lower state of the electrons was off. Satellites, vibrations and surfaces are left out."], "values": {"binding_energy_from_the_fermi_level_eV": 155.56, "counted_from": "the Fermi level"}, "structure": {"cell": {"a": 6.773}, "sites": [["Y", "4a", 0, 0, 0], ["Pd", "8c", 0.25, 0.25, 0.25], ["Sb", "4b", 0.5, 0.5, 0.5]], "relaxed_in": "r²SCAN", "starting_structure": "a calculated one from the Materials Cloud three-dimensional crystals database, as copied in the data set Massive Atomic Diversity"}, "ground_state": {"method": "r²SCAN", "program": "dft", "energy_above_hull_meV_per_atom": 120, "magnetic_order": "none"}, "notes_on_the_results": {"notes": ["The same calculation in plain r²SCAN gives 156.77 eV. Part of that difference is the core's own, and alike in all of the element's crystals."]}, "run_times": {"this_property": ["HSE06 single point (4 atoms, 8×8×8 k-mesh): 17 s on 16 vCPUs (AMD EPYC).", "HSE06 ΔSCF core-level binding energy from a ground state and a spin-polarised core-hole run (32 atoms, 4×4×4 k-mesh): 14 min on 32 vCPUs (AMD EPYC).", "r²SCAN single point (4 atoms, 8×8×8 k-mesh): 4 s on 4 vCPUs (AMD EPYC).", "r²SCAN ΔSCF core-level binding energy from a ground state and a spin-polarised core-hole run (32 atoms, 4×4×4 k-mesh): 47 s on 16 vCPUs (AMD EPYC).", "Together these used 7.8 vCPU-hours."]}}